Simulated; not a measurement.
{"series": "Permittivity and gap: perovskite ATiO₃ with 6 Zr for Ti in 8 formula units, with its cations in a quasi-random order, stress-free", "what_changes": "A", "about": "These values are gathered from the members' own records, and the series may have further members that aren't given here. A pair of members is compared in the methods that have both. The methods disagree on it if two put it in opposite orders, each by more than any stated margin, and it's otherwise too close to tell if one is within that margin. Signs are counted likewise. A percentage is null where the mean size is within the margin. Agreement between methods doesn't show that they're right.", "quantities": [{"quantity": "1000 over the mean static permittivity", "methods_and_checks": [{"for": ["Ba", "Pb"], "about": "DFT in VASP at 0 K, in small ordered cells, from structures that the learned potential PET-MAD proposed. Each functional has its own relaxations. A ferroelectric cell's permittivity is that of one frozen domain. So a dopant or strain that makes it more polar can lower it here, and yet raise it at room temperature, by bringing the Curie point nearer. No such permittivity has a check against measurements. Of the checks against measurements that bear on such cells, r²SCAN+rVV10 passed 2 and missed 1, as the members' records say. It missed the check of changes with doping and alloying. A doped cell is one arrangement in one shape of cell, either of which can decide the sign of a change."}, {"for": ["Ca"], "about": "DFT in VASP at 0 K, in small ordered cells, from structures that the learned potential PET-MAD proposed. Each functional has its own relaxations. A ferroelectric cell's permittivity is that of one frozen domain. So a dopant or strain that makes it more polar can lower it here, and yet raise it at room temperature, by bringing the Curie point nearer. No such permittivity has a check against measurements. Of the checks against measurements that bear on such cells, r²SCAN+rVV10 passed 2 and missed 1, as the members' records say. It missed the check of changes with doping and alloying. A doped cell is one arrangement in one shape of cell, either of which can decide the sign of a change. Undoped CaTiO₃'s permittivity in r²SCAN+rVV10 is about 290 to 590 along its axes, against a measured 170 at room temperature (quoted by Železný and others)."}, {"for": ["Sr"], "about": "DFT in VASP at 0 K, in small ordered cells, from structures that the learned potential PET-MAD proposed. Each functional has its own relaxations. A ferroelectric cell's permittivity is that of one frozen domain. So a dopant or strain that makes it more polar can lower it here, and yet raise it at room temperature, by bringing the Curie point nearer. No such permittivity has a check against measurements. Of the checks against measurements that bear on such cells, r²SCAN+rVV10 passed 2 and missed 1, as the members' records say. It missed the check of changes with doping and alloying. A doped cell is one arrangement in one shape of cell, either of which can decide the sign of a change. Undoped SrTiO₃ is slightly ferroelectric here in r²SCAN+rVV10 and PBEsol, but not in the LDA, so a change that undoes this can raise its permittivity. The real crystal isn't polar even when cold, because of its ions' quantum motion, which is left out here."}], "members": [{"member": "Ba", "note": "As the cell repeats, its remaining Ti atoms form endless rows of sites under 4 Å apart. By formal charges, its ions' shifts give a polarisation in µC/cm² of 8 in r²SCAN+rVV10, 8.3 in PBEsol and 7.6 in the LDA. Its own record lists a doubt.", "r²SCAN+rVV10": 11.7, "PBEsol": 9.5, "LDA": 13.3}, {"member": "Ca", "note": "As the cell repeats, its remaining Ti atoms form endless rows of sites under 4 Å apart. By formal charges, its ions' shifts give a polarisation in µC/cm² of 6 in r²SCAN+rVV10, 6.1 in PBEsol and 5.2 in the LDA. Its own record lists a doubt.", "r²SCAN+rVV10": 24.3, "PBEsol": 22.2, "LDA": 25.1}, {"member": "Pb", "note": "As the cell repeats, its remaining Ti atoms form endless rows of sites under 4 Å apart. By formal charges, its ions' shifts give a polarisation in µC/cm² of 43.3 in r²SCAN+rVV10, 43 in PBEsol and 41.2 in the LDA. Its own record lists a doubt.", "r²SCAN+rVV10": 10.5, "PBEsol": 11.5, "LDA": 12.0}, {"member": "Sr", "note": "As the cell repeats, its remaining Ti atoms form endless rows of sites under 4 Å apart. By formal charges, its ions' shifts give a polarisation in µC/cm² of 6.2 in r²SCAN+rVV10, 6.4 in PBEsol and 5.8 in the LDA. Its own record lists a doubt.", "r²SCAN+rVV10": 21.8, "PBEsol": 19.4, "LDA": 22.8}], "agreement": {"margin": 0.4, "all methods": {"on_each_member's_sign": {"agree": 4, "disagree": 0}, "on_each_pair's_order": {"agree": 5, "disagree": 1}}, "PBEsol against r²SCAN+rVV10": {"on_each_member's_sign": {"agree": 4, "disagree": 0}, "on_each_pair's_order": {"agree": 5, "disagree": 1}, "mean_difference": -1.43, "mean_absolute_difference_as_percent_of_the_mean_size": 11.3, "mean_absolute_difference_in_changes_between_members_as_percent_of_their_mean_size": 20.0}, "LDA against r²SCAN+rVV10": {"on_each_member's_sign": {"agree": 4, "disagree": 0}, "on_each_pair's_order": {"agree": 6, "disagree": 0}, "mean_difference": 1.23, "mean_absolute_difference_as_percent_of_the_mean_size": 7.2, "mean_absolute_difference_in_changes_between_members_as_percent_of_their_mean_size": 5.6}}}, {"quantity": "the permittivity between fields of ±1 MV/cm along the most polarisable axis", "methods_and_checks": ["DFT in VASP at 0 K, in small ordered cells, from structures that the learned potential PET-MAD proposed. Each functional has its own relaxations. For such cells it has no check against measurements. A doped cell is one arrangement in one shape of cell, either of which can decide the sign of a change."], "members": [{"member": "Ba", "note": "As the cell repeats, its remaining Ti atoms form endless rows of sites under 4 Å apart. Its own record lists a doubt.", "r²SCAN+rVV10": 88.7, "PBEsol": 104.0, "LDA": 82.1}, {"member": "Ca", "note": "As the cell repeats, its remaining Ti atoms form endless rows of sites under 4 Å apart. Its own record lists a doubt.", "r²SCAN+rVV10": 42.1, "PBEsol": 47.5, "LDA": 44.2}, {"member": "Pb", "note": "As the cell repeats, its remaining Ti atoms form endless rows of sites under 4 Å apart. Its own record lists a doubt.", "r²SCAN+rVV10": 129.0, "PBEsol": 109.0, "LDA": 102.0}, {"member": "Sr", "note": "As the cell repeats, its remaining Ti atoms form endless rows of sites under 4 Å apart. Its own record lists a doubt.", "r²SCAN+rVV10": 52.7, "PBEsol": 60.7, "LDA": 50.7}], "agreement": {"margin": 3.1, "all methods": {"on_each_member's_sign": {"agree": 4, "disagree": 0}, "on_each_pair's_order": {"agree": 6, "disagree": 0}}, "PBEsol against r²SCAN+rVV10": {"on_each_member's_sign": {"agree": 4, "disagree": 0}, "on_each_pair's_order": {"agree": 6, "disagree": 0}, "mean_difference": 2.17, "mean_absolute_difference_as_percent_of_the_mean_size": 15.6, "mean_absolute_difference_in_changes_between_members_as_percent_of_their_mean_size": 36.6}, "LDA against r²SCAN+rVV10": {"on_each_member's_sign": {"agree": 4, "disagree": 0}, "on_each_pair's_order": {"agree": 6, "disagree": 0}, "mean_difference": -8.38, "mean_absolute_difference_as_percent_of_the_mean_size": 12.1, "mean_absolute_difference_in_changes_between_members_as_percent_of_their_mean_size": 31.0}}}, {"quantity": "the gap, in eV", "methods_and_checks": ["DFT in VASP at 0 K, in small ordered cells, from structures that the learned potential PET-MAD proposed. Each functional has its own relaxations, but for the hybrids and any G₀W₀, which are on the r²SCAN+rVV10 structures. Of the checks against measurements that bear on such cells, HSE06 passed 1 and missed none, as the members' records say. A doped cell is one arrangement in one shape of cell, either of which can decide the sign of a change."], "members": [{"member": "Ba", "note": "As the cell repeats, its remaining Ti atoms form endless rows of sites under 4 Å apart. Its own record lists a doubt.", "r²SCAN+rVV10": 3.17, "PBEsol": 2.74, "LDA": 2.77, "HSE06": 4.27, "dielectric-dependent hybrid": 4.51}, {"member": "Ca", "note": "As the cell repeats, its remaining Ti atoms form endless rows of sites under 4 Å apart. Its own record lists a doubt.", "r²SCAN+rVV10": 3.73, "PBEsol": 3.32, "LDA": 3.26, "HSE06": 4.94, "dielectric-dependent hybrid": 5.24}, {"member": "Pb", "note": "As the cell repeats, its remaining Ti atoms form endless rows of sites under 4 Å apart. Its own record lists a doubt.", "r²SCAN+rVV10": 3.16, "PBEsol": 2.71, "LDA": 2.62, "HSE06": 3.88, "dielectric-dependent hybrid": 3.9}, {"member": "Sr", "note": "As the cell repeats, its remaining Ti atoms form endless rows of sites under 4 Å apart. Its own record lists a doubt.", "r²SCAN+rVV10": 3.43, "PBEsol": 3.03, "LDA": 3.0, "HSE06": 4.58, "dielectric-dependent hybrid": 4.9}], "agreement": {"margin": 0.02, "all methods": {"on_each_member's_sign": {"agree": 4, "disagree": 0}, "on_each_pair's_order": {"agree": 5, "disagree": 0, "too_close_to_tell": 1}}, "PBEsol against r²SCAN+rVV10": {"on_each_member's_sign": {"agree": 4, "disagree": 0}, "on_each_pair's_order": {"agree": 5, "disagree": 0, "too_close_to_tell": 1}, "mean_difference": -0.423, "mean_absolute_difference_as_percent_of_the_mean_size": 12.5, "mean_absolute_difference_in_changes_between_members_as_percent_of_their_mean_size": 8.6}, "LDA against r²SCAN+rVV10": {"on_each_member's_sign": {"agree": 4, "disagree": 0}, "on_each_pair's_order": {"agree": 5, "disagree": 0, "too_close_to_tell": 1}, "mean_difference": -0.46, "mean_absolute_difference_as_percent_of_the_mean_size": 13.6, "mean_absolute_difference_in_changes_between_members_as_percent_of_their_mean_size": 23.4}, "HSE06 against r²SCAN+rVV10": {"on_each_member's_sign": {"agree": 4, "disagree": 0}, "on_each_pair's_order": {"agree": 5, "disagree": 0, "too_close_to_tell": 1}, "mean_difference": 1.04, "mean_absolute_difference_as_percent_of_the_mean_size": 31.0, "mean_absolute_difference_in_changes_between_members_as_percent_of_their_mean_size": 77.2}, "dielectric-dependent hybrid against r²SCAN+rVV10": {"on_each_member's_sign": {"agree": 4, "disagree": 0}, "on_each_pair's_order": {"agree": 5, "disagree": 0, "too_close_to_tell": 1}, "mean_difference": 1.27, "mean_absolute_difference_as_percent_of_the_mean_size": 37.5, "mean_absolute_difference_in_changes_between_members_as_percent_of_their_mean_size": 123.9}}}]}